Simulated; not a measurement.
{"formula": "Mn2Fe4GeSi", "space_group": "R-3m", "property": "relaxed structure and formation energy", "method": {"name": "r²SCAN", "program": "dft", "known_error": "On magnetic metals in our tests, it missed measured formation enthalpies by 0.08 eV per atom and volumes by 2% on average. Its competing phases and elements may have used any of our builds. Put on one zero, their energies agreed within 0.13 meV per atom in nine of ten, but about one magnetic run in fifty ended in another state."}, "notes": ["A learned potential took the relaxation's first steps, and DFT finished it. No distortion of lower symmetry was looked for, except any that an order of spins or orbitals brings, so the crystal may be unstable against one.", "The hull is built from a list of measured and predicted phases of these elements, in the same method. Most of those were relaxed by a learned potential and then loosely by DFT, which in a few left the potential's cell as it was.", "In our tests the cohesive energies of 22 transition metals missed by 0.4 eV per atom on average, and a compound carries its elements' errors in proportion.", "The states at the Fermi level are averaged over about 0.1 eV.", "A label such as Fe1 counts that element's sites, in the structure's order.", "r²SCAN puts the magnetic metals Cr, Fe and Co too low in energy beside many of their compounds, so one that has been made can seem unstable, most of all where that element is among its competing phases. In our tests, the formation energies of CoSb, Co₂P, Zr₂Co, HfCo₂, FeGe, FeSi and Cr₃Si lay about 0.1 to 0.2 eV per atom above measured ones, but those of Pt's alloys with Cr or Fe (CrPt₃, FePt, FePt₃ and Fe₃Pt) lay about as far below.", "A non-collinear magnetic order, of which none was calculated, may be lower.", "r²SCAN can give a metal moments that are too large, or that the real one lacks, and can choose the wrong order."], "caution": "Some of these results are doubtful; see the notes after them.", "structure": {"cell": {"a": 4.038, "c": 19.811}, "sites": [["Mn", "6c", 0, 0, 0.2471], ["Fe", "6c", 0, 0, 0.1254], ["Fe", "6c", 0, 0, 0.3763], ["Ge", "3a", 0, 0, 0], ["Si", "3b", 0, 0, 0.5]], "relaxed_in": "r²SCAN", "before_relaxation": {"source": "a calculated one from the Materials Project", "space_group": "R-3m", "cell": {"a": 3.994, "c": 19.603}, "sites": [["Mn", "6c", 0, 0, 0.25], ["Fe", "6c", 0, 0, 0.1274], ["Fe", "6c", 0, 0, 0.3782], ["Ge", "3a", 0, 0, 0], ["Si", "3b", 0, 0, 0.5]]}}, "values": {"formation_energy_eV_per_atom": -0.084, "energy_above_hull_meV_per_atom": 110, "cohesive_energy_eV_per_atom": 4.29, "band_gap_eV": 0.0, "states_at_fermi_level_per_eV_per_atom": 0.53, "unenhanced_sommerfeld_coefficient_mJ_per_K2_per_mol_of_atoms": 1.25, "density_g_per_cm3": 7.73, "volume_Å3_per_atom": 11.66, "magnetic_order": "antiferromagnetic", "kind_of_order_is_decided_in_this_method": true, "net_moment_μB_per_formula_unit": 0.0, "dimensions_of_bonding": 3, "is_polar": false, "nearest_neighbours_Å": {"Mn–Fe": 2.41, "Fe–Si": 2.45, "Fe–Ge": 2.48}, "neighbours": {"Mn": "8 Fe at 2.41 to 2.56 Å, 3 Si at 2.82 Å and 3 Ge at 2.89 Å", "Fe1": "4 Mn (1 at 2.41 and 3 at 2.46 Å), 3 Si at 2.47 Å, 1 Ge at 2.48 Å and 6 Fe at 2.85 Å", "Fe2": "1 Si at 2.45 Å, 3 Ge at 2.48 Å, 4 Mn (3 at 2.48 and 1 at 2.56 Å) and 6 Fe (3 at 2.85 and 3 at 2.89 Å)", "Ge": "8 Fe at 2.48 Å and 6 Mn at 2.89 Å", "Si": "8 Fe (2 at 2.45 and 6 at 2.47 Å) and 6 Mn at 2.82 Å"}, "shortest_distances_of_other_pairs_Å": {"Mn–Mn": 3.95}, "lowest_mixture_of_other_formulas": [{"formula": "MnFeSi", "space_group": "Pnma", "share_of_atoms": 0.375, "formation_energy_eV_per_atom": -0.352, "structure_is_by_analogy": true}, {"formula": "Fe9Ge", "space_group": "C2/m", "share_of_atoms": 0.341, "formation_energy_eV_per_atom": -0.05, "structure_is_by_analogy": true}, {"formula": "MnFeGe", "space_group": "Pnma", "share_of_atoms": 0.204, "formation_energy_eV_per_atom": -0.157, "structure_is_by_analogy": true}, {"formula": "Mn5Ge2", "space_group": "Ibam", "share_of_atoms": 0.08, "formation_energy_eV_per_atom": -0.169, "structure_is_from": "the Materials Project"}], "energy_above_that_mixture_meV_per_atom": 110}, "notes_on_the_results": {"notes": ["The formation energy is relative to antiferromagnetic δ-Mn (lower in r²SCAN than its usual form), ferromagnetic bcc Fe, diamond Ge and diamond Si.", "Another structure of this formula, one from the Materials Project in space group C2/m, lies 17 meV per atom above the crystal.", "In its magnetic order, a distortion strains the crystal by up to 1.2% and shifts atoms by up to 0.06 Å, which is averaged out in the structure that is given."]}, "run_times": {"relaxation_and_ground_state": ["The learned potential PET-OMat, first guess at the structure, which DFT may not use (8 atoms): 9 s on 4 vCPUs (Intel Xeon).", "r²SCAN single point, 45 runs: from 5 s (8 atoms, 108 k-points, spin-polarised) to 4.6 min (16 atoms, 432 k-points, spin-polarised) on 4 vCPUs, summing to 30 min.", "r²SCAN single point, 14 runs (16 atoms, spin-polarised, light settings): from 4 s (256 k-points) to 14 s (250 k-points) on 16 vCPUs, summing to 1.9 min.", "r²SCAN relaxation (8 atoms, 500 k-points, spin-polarised, 6 steps): 27 s on 16 vCPUs (Intel Xeon).", "r²SCAN relaxation, 6 runs (spin-polarised): from 30 s (8 atoms, 500 k-points, 7 steps) to 2.1 min (16 atoms, 224 k-points, 6 steps) on 4 vCPUs, summing to 8.2 min.", "r²SCAN single point, 3 runs (8 atoms, 500 k-points, spin-polarised, light settings): 35 s to 5.6 min each on 4 vCPUs, summing to 7.9 min.", "r²SCAN single point (16 atoms, 250 k-points, spin-polarised, light settings): 5.6 min on 16 vCPUs (Intel Xeon 6975P-C).", "r²SCAN single point with band energies (16 atoms, 432 k-points, bands at 298 k-points, spin-polarised): 53 s on 16 vCPUs (Intel Xeon).", "Together these used 5.4 vCPU-hours."]}}